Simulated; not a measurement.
{"formula": "MnZr4(PO4)6", "space_group": "R-3", "property": "band gap", "method": {"name": "HSE06, without phonons or spin–orbit coupling", "program": "dft", "known_error": "We have no test on such salts of divalent manganese, and in our tests on ten ionic halides without moments, to which it gave 4 to 6 eV, HSE06 was 1.1 to 2.6 eV narrower than the measured band gap."}, "notes": ["The least direct gap is taken within one spin.", "Excitations within a partly filled d shell can absorb light far below this gap.", "Coordinates of k are in the reciprocal axes of the conventional cell.", "The remaining notes are on the crystal's structure and ground state.", "r²SCAN+U can choose the wrong magnetic order, or give one to a crystal that really has none."], "caution": "The crystal's structure or ground state is in some doubt; see the notes after the results.", "values": {"band_gap_eV": 5.72, "gap_type": "between opposite spins", "valence_top_at": "zone-boundary point k = (0.5, 0, 0.5)", "conduction_bottom_at": "zone-boundary point k = (0, 0, 1.5)", "least_direct_gap_eV": 5.81, "least_direct_gap_at": "zone-boundary point k = (0, 0, 1.5)", "sizes_of_the_largest_moments_within_atomic_spheres_μB": {"Mn": 4.42}}, "structure": {"cell": {"a": 8.902, "c": 21.799}, "sites": [["Mn", "3a", 0, 0, 0], ["Zr", "6c", 0, 0, 0.1472], ["Zr", "6c", 0, 0, 0.3667], ["P", "18f", 0.0135, 0.2956, 0.7456], ["O", "18f", 0.0166, 0.1983, 0.6891], ["O", "18f", 0.02, 0.2057, 0.416], ["O", "18f", 0.0181, 0.1999, 0.8039], ["O", "18f", 0.0301, 0.8434, 0.923]], "relaxed_in": "r²SCAN+U (U = 1.7 eV on Mn)", "starting_structure": "a calculated one from the Open Quantum Materials Database"}, "ground_state": {"method": "r²SCAN+U", "program": "dft", "energy_above_hull_meV_per_atom": 2, "band_gap_eV": 4.6, "magnetic_order": "ferromagnetic", "kind_of_order_is_decided_in_this_method": false}, "notes_on_the_results": {"notes": ["The valence top is in the majority spin, and the conduction bottom in the other.", "The remaining notes are on the crystal's structure and ground state.", "The magnetic order is undecided, since the lowest states are too close to rank with confidence. The spins lie 8.9 Å or more apart and hardly couple, so they would be paramagnetic at all but the lowest temperatures.", "The gap depends on the order: in r²SCAN+U and on the same k-points, another state, with opposed spins and no net moment, has a gap that is 0.06 eV wider."]}, "run_times": {"this_property": ["HSE06 single point with band energies (35 atoms, 16 k-points, bands at 2 k-points, spin-polarised): 72 s on 16 vCPUs (AMD EPYC)."]}}